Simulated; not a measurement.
{"material": "amorphous Ge₃₄Te₄₂Se₂₄", "nominal_atomic_percent": {"Ge": 34.0, "Se": 24.0, "Te": 42.0}, "how_its_cells_were_made": "A learned potential (a NEP) cooled 6 melts of about 100 atoms (starting temperature 1200 K) at 0.7 K/ps, under 0.3 GPa, and another, PET-MAD, annealed them. VASP, in r²SCAN+rVV10 without spin, then relaxed each glass's atoms and volume at 0 K. The melts were cooled under a load, which was chosen to bring six trial glasses near their measured densities. So fast a quench leaves more disorder than a real glass has, and the composition may really crystallise or unmix.", "cell": "Number 1 of 6. One cell's values scatter about the glass's.", "atoms_in_the_cell": {"Ge": 34, "Se": 24, "Te": 42}, "structure": {"method": "A learned potential's quench, last relaxed in r²SCAN+rVV10 by our DFT code.", "cubic_cell_side_angstrom": 14.84, "positions_angstrom": {"Ge": [[4.01, 12.1, 3.74], [0.18, 1.11, 10.97], [7.47, 1.53, 9.7], [13.29, 2.15, 1.94], [0.16, 10.92, 5.34], [10.17, 14.23, 10.58], [0.15, 8.62, 11.13], [9.07, 12.63, 13.62], [5.25, 0.61, 4.27], [7.08, 14.38, 14.1], [9.61, 4.71, 6.66], [8.07, 7.68, 14.06], [10.89, 12.21, 7.86], [13.67, 7.66, 14.57], [2.63, 11.58, 10.05], [9.7, 9.42, 9.99], [4.74, 2.38, 13.03], [9.18, 7.5, 4.55], [11.68, 13.69, 3.53], [5.82, 2.61, 1.64], [10.11, 7.59, 11.64], [3.82, 4.75, 13.23], [6.96, 6.77, 5.4], [5.71, 5.23, 1.81], [8.2, 12.85, 9.93], [14.83, 8.7, 2.41], [3.4, 12.23, 0.56], [8.81, 8.34, 7.89], [3.4, 7.91, 10.36], [2.22, 13.36, 11.98], [4.97, 4.78, 8.9], [0.9, 3.18, 14.4], [7.68, 10.34, 2.0], [8.46, 14.66, 2.63]], "Se": [[4.04, 10.42, 2.06], [4.73, 6.08, 11.2], [7.88, 6.74, 11.88], [9.73, 6.23, 8.53], [2.2, 8.49, 12.31], [9.17, 8.22, 2.33], [12.6, 8.12, 1.81], [6.72, 13.49, 1.51], [6.61, 9.36, 14.76], [14.69, 4.07, 1.59], [1.44, 5.0, 12.98], [9.33, 1.5, 11.21], [9.42, 13.6, 4.5], [4.37, 6.31, 0.15], [6.5, 8.22, 7.26], [11.6, 14.32, 8.68], [10.28, 8.55, 13.79], [1.09, 7.82, 0.5], [6.45, 3.49, 10.48], [3.11, 13.87, 2.39], [9.94, 9.24, 5.99], [11.71, 10.49, 9.34], [12.04, 12.08, 5.76], [8.53, 11.99, 7.73]], "Te": [[8.22, 1.25, 7.22], [4.72, 9.99, 9.6], [10.65, 2.5, 7.52], [7.72, 2.08, 3.65], [5.02, 12.72, 13.42], [2.04, 6.98, 8.35], [14.4, 12.89, 6.93], [0.48, 14.72, 3.79], [14.76, 11.3, 2.78], [2.82, 1.39, 10.91], [10.92, 5.59, 4.6], [0.94, 7.47, 4.51], [12.69, 5.32, 13.91], [2.81, 10.76, 5.86], [6.01, 14.2, 10.1], [14.54, 0.06, 0.99], [13.2, 9.5, 12.75], [10.43, 14.79, 0.92], [13.77, 2.53, 9.26], [8.29, 5.65, 0.97], [5.1, 7.1, 3.61], [10.94, 2.71, 1.01], [14.67, 13.44, 10.62], [13.76, 8.68, 5.88], [11.42, 13.16, 12.52], [11.86, 5.64, 11.31], [2.6, 12.94, 7.64], [12.98, 1.31, 4.45], [2.35, 3.97, 9.55], [4.72, 1.39, 6.76], [10.01, 11.43, 0.89], [3.07, 1.97, 0.34], [14.4, 6.45, 9.8], [7.05, 4.33, 6.25], [6.03, 12.93, 5.08], [7.34, 3.31, 14.32], [1.21, 3.07, 7.19], [3.61, 3.68, 5.66], [0.53, 10.27, 9.21], [8.04, 10.83, 11.58], [1.26, 11.91, 14.02], [13.81, 1.73, 13.26]]}}, "density": {"method": "The volume that VASP's r²SCAN+rVV10 gave after the learned potential's quench.", "known_error": "It was about 4% under the measured density in 32 chalcogenide glasses and films.", "g_per_cm3": 4.94}, "thermal_conductivity": {"method": "Calculated by the harmonic theory of Allen and Feldman, in r²SCAN+rVV10 without spin, by our plane-wave PAW DFT code. That relaxed the cell's atoms again at its volume, to 0.003 eV/Å, and found its force constants by perturbation theory, at 300 eV and Γ. They were interpolated to 4×4×4 wavevectors, with the long-ranged forces of the Born charges. A mode's diffusivity sums its couplings to the others by the heat flux, and we gave that sum's delta function a Gaussian's standard deviation of 0.33 meV, which is four spacings of the lower half of the modes. The modes have Bose–Einstein statistics, and the structure is frozen at every temperature. Anharmonicity, the long free paths of sound waves, any electrons' heat and a film's interfaces are left out.", "known_error": "It usually reads low, and it failed its check on changes. For about 35 chalcogenide glasses and films at room temperature, it gave a median of about 0.75 of the measured value, and 0.6 to 1.15 for eight in ten. Most bulk selenides read about 0.7, as did Ge₂Sb₂Te₅, the best-measured film, while one laboratory's films and two Te-rich glasses mostly read high. It followed the changes among bulk Ge–Ga–Se glasses, but among like tellurides it did worse than assuming none. Other temperatures are unchecked, and many such glasses soften or crystallise below 600 K.", "at_300_k_w_per_m_k": 0.126, "along_x_y_and_z_at_300_k_w_per_m_k": [0.117, 0.125, 0.136], "by_temperature_w_per_m_k": {"100 K": 0.116, "150 K": 0.122, "200 K": 0.124, "250 K": 0.125, "300 K": 0.126, "400 K": 0.126, "500 K": 0.127, "600 K": 0.127}}, "dielectric_response": {"method": "Perturbation theory in r²SCAN+rVV10 by our DFT code, on one shifted k-point, with the ions' part from the harmonic modes at Γ. One soft mode can dominate that part in a cell.", "known_error": "These weren't checked against measurements, and defect levels in a quenched cell's gap can inflate them. In 99 chalcogenide cells the electronic constant was a median 6% above that of a method in VASP, and the static one 9%. In this cell, the program warned that the k-points may be too few for this response.", "electronic_dielectric_constant": 11.9, "static_dielectric_constant": 20.1, "mean_born_charges_e": {"Ge": 2.14, "Se": -1.68, "Te": -0.77}}, "run_times": ["r²SCAN+rVV10 relaxation, perturbation theory with a field and Allen–Feldman sums in our DFT code (100 atoms): 3,323 s on 16 vCPUs (AMD EPYC)."]}